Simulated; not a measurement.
{"formula": "Y3CuSe2", "space_group": "C2/m", "property": "relaxed structure and formation energy", "method": {"name": "r²SCAN", "program": "dft", "known_error": "On compounds other than oxides and halides in our tests, it missed measured formation enthalpies by 0.06 eV per atom and volumes by 1.6% on average. Its competing phases and elements may have used any of our builds. Put on one zero, their energies agreed within 0.13 meV per atom in nine of ten, but about one magnetic run in fifty ended in another state."}, "notes": ["A learned potential took the relaxation's first steps, and DFT finished it. No distortion of lower symmetry was looked for, except any that an order of spins or orbitals brings, so the crystal may be unstable against one.", "The hull is built from a list of measured and predicted phases of these elements, in the same method. Most of those were relaxed by a learned potential and then loosely by DFT, which in a few left the potential's cell as it was.", "In our tests the cohesive energies of 22 transition metals missed by 0.4 eV per atom on average, and a compound carries its elements' errors in proportion.", "The states at the Fermi level are averaged over about 0.1 eV.", "A label such as Y1 counts that element's sites, in the structure's order.", "The formation energy is relative to hcp Y (ferromagnetic in r²SCAN, unlike the real metal; the moments lower that metal by about 40 meV per Y atom), fcc Cu and trigonal Se.", "Our list of phases has no other structure of this formula, so none was compared."], "structure": {"cell": {"a": 6.933, "b": 12.089, "c": 7.224, "beta": 108.91}, "sites": [["Y", "4i", 0.2602, 0, 0.759], ["Y", "8j", 0.2491, 0.3299, 0.7588], ["Cu", "4g", 0, 0.332, 0], ["Se", "2a", 0, 0, 0], ["Se", "2d", 0, 0.5, 0.5], ["Se", "4h", 0, 0.1617, 0.5]], "relaxed_in": "r²SCAN", "before_relaxation": {"source": "a calculated one from the Alexandria database", "space_group": "C2/m", "cell": {"a": 6.965, "b": 12.126, "c": 7.227, "beta": 108.97}, "sites": [["Y", "4i", 0.2569, 0, 0.7567], ["Y", "8j", 0.2495, 0.3313, 0.7561], ["Cu", "4g", 0, 0.3324, 0], ["Se", "2a", 0, 0, 0], ["Se", "2d", 0, 0.5, 0.5], ["Se", "4h", 0, 0.1625, 0.5]]}}, "values": {"formation_energy_eV_per_atom": -1.41, "energy_above_hull_meV_per_atom": 51, "cohesive_energy_eV_per_atom": 4.96, "band_gap_eV": 0.0, "states_at_fermi_level_per_eV_per_atom": 0.61, "unenhanced_sommerfeld_coefficient_mJ_per_K2_per_mol_of_atoms": 1.44, "density_g_per_cm3": 5.66, "volume_Å3_per_atom": 23.87, "magnetic_order": "none", "dimensions_of_bonding": 3, "is_polar": false, "nearest_neighbours_Å": {"Y–Cu": 2.82, "Y–Se": 2.88}, "neighbours": {"Y1": "2 Cu at 2.84 Å and 4 Se (2 at 2.88 and 2 at 2.90 Å)", "Y2": "2 Cu at 2.82 Å and 4 Se at 2.89 to 2.94 Å", "Cu": "6 Y (4 at 2.82 and 2 at 2.84 Å) [octahedron]", "Se1": "6 Y (2 at 2.88 and 4 at 2.89 Å) [SeY₆ octahedron]", "Se2": "6 Y (2 at 2.88 and 4 at 2.93 Å) [SeY₆ octahedron, angles 86 to 94°]", "Se3": "6 Y (2 at 2.90, 2 at 2.92 and 2 at 2.94 Å) [SeY₆ octahedron, angles 85 to 95°]"}, "shortest_distances_of_other_pairs_Å": {"Y–Y": 3.96, "Cu–Cu": 3.99}, "lowest_mixture_of_other_formulas": [{"formula": "Y6CuSe5", "space_group": "C2/m", "share_of_atoms": 0.8, "formation_energy_eV_per_atom": -1.765, "structure_is_from": "Alexandria"}, {"formula": "YCu", "space_group": "Pnma", "share_of_atoms": 0.2, "formation_energy_eV_per_atom": -0.242, "structure_is_from": "the Materials Project"}], "energy_above_that_mixture_meV_per_atom": 51}, "notes_on_the_results": {"notes": ["Through its 4 Se, each Y shares edges with 5 Y, and corners with 10 Y (Y–Se–Y 85 to 180°). That count leaves out Cu.", "The relaxed crystal is itself among the listed phases, one from Alexandria.", "No lower state came from starting with parallel or opposed spins."]}, "run_times": {"relaxation_and_ground_state": ["The learned potential PET-MAD, first guess at the structure, which DFT may not use (12 atoms): 11 s on 4 vCPUs (AMD EPYC).", "r²SCAN single point, 3 runs (12 atoms): from 16 s (5×5×5 k-mesh, light settings) to 59 s (36 k-points, spin-polarised) on 4 vCPUs (AMD EPYC), summing to 94 s.", "r²SCAN single point, 9 runs: from 12 s (12 atoms, 5×5×5 k-mesh, spin-polarised, light settings) to 30 s (24 atoms, 60 k-points, spin-polarised, light settings) on 16 vCPUs (AMD EPYC), summing to 2.6 min.", "r²SCAN relaxation (12 atoms, 135 k-points, 5 steps): 16 s on 16 vCPUs (AMD EPYC).", "r²SCAN single point with band energies (12 atoms, 180 k-points, bands at 222 k-points): 21 s on 16 vCPUs (AMD EPYC).", "Together these used 58 vCPU-minutes."]}}